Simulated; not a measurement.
{"formula": "HgP2", "space_group": "P6_3/mmc", "property": "spin–orbit splittings at the band edges", "method": {"name": "r²SCAN with spin–orbit coupling", "program": "dft", "known_error": "In our tests on 11 semiconductors with no atom heavier than tellurium, r²SCAN's split-off energies were typically 5% under the measured ones (in Carrier and Wei, arXiv:cond-mat/0403409), while its gaps are usually too narrow, and its spin splittings have had only one test against measurement (Sakano et al., arXiv:1205.3005)."}, "notes": ["The bands, and so the gap, were made self-consistent with spin–orbit coupling, with no atom moved.", "The crystal has an inversion, which with time reversal keeps every level twofold, so no band's spins are split.", "Coordinates of k are in the reciprocal axes of the conventional cell."], "caution": "The crystal's structure or ground state is in some doubt; see the notes after the results.", "structure": {"cell": {"a": 3.264, "c": 14.633}, "sites": [["Hg", "2b", 0, 0, 0.25], ["P", "4f", "1/3", "2/3", 0.042]], "relaxed_in": "r²SCAN+rVV10", "starting_structure": "a calculated one from the Alexandria database"}, "values": {"r²SCAN_gap_without_the_coupling_eV": 0.4, "r²SCAN_gap_with_the_coupling_eV": 0.37, "valence_top_at": "K", "conduction_bottom_at": "near k = (0.5, 0, 0.33)", "valence_spin_splitting_meV": 0, "valence_spin_splitting_coefficient_α_eV_Å": 0, "conduction_spin_splitting_meV": 0, "conduction_spin_splitting_coefficient_α_eV_Å": 0}, "ground_state": {"method": "r²SCAN+rVV10", "program": "dft", "energy_above_hull_meV_per_atom": 38, "magnetic_order": "none"}, "notes_on_the_results": {"notes": ["Without the coupling, neither edge is a threefold level that lies clear of the other bands, so no split-off energy is given.", "The remaining notes are on the crystal's structure and ground state.", "Another structure of this formula, one built by analogy with a form of CdP₂, in space group Pna2_1, lies 34 meV per atom below the crystal.", "In r²SCAN+rVV10, a gap as narrow as this crystal's is often half the real one, or less."]}, "run_times": {"this_property": ["r²SCAN single point, 2 runs (6 atoms): 5 s (98 k-points) and 7 s (432 k-points) on 4 vCPUs (AMD EPYC).", "r²SCAN single point with band energies, 3 runs (6 atoms, 300 k-points): from 4 s (bands at 10 k-points) to 7 s (bands at 98 k-points) on 4 vCPUs, summing to 17 s.", "r²SCAN+SOC single point with band energies (6 atoms, 128 k-points, with a search for the band edges over many further k-points): 5 s on 16 vCPUs (AMD EPYC).", "Together these used 3.3 vCPU-minutes."]}}